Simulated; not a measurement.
{"series": "Ions by the loss of OH from Al(OH)X2, in the gas", "what_changes": "the ligand X", "about": "These values are gathered from the members' own records, and the series may have further members that aren't given here. A pair of members is compared in the methods that have both. The methods disagree on it if two put it in opposite orders, each by more than any stated margin, and it's otherwise too close to tell if one is within that margin. Signs are counted likewise. A percentage is null where the mean size is within the margin. Agreement between methods doesn't show that they're right.", "quantities": [{"quantity": "the threshold at 0 K of dissociative attachment, with the electron on what is lost, in eV", "methods_and_checks": ["A threshold is the least energy that an electron has to bring for the parts at rest, with no barrier or resonance calculated, and a negative one means that the step gives out energy. Single points in PySCF, in a triple-zeta basis with diffuse functions (quadruple zeta for CCSD(T)), on ωB97X-D3(BJ) structures, with a shared spin–orbit shift and, unless the value is vertical, zero-point energy. A member may never have been made. Each ion has the lowest form that any start reached. Other isomers weren't searched for, and may lie lower. Thresholds of attachment aren't checked against measurements."], "members": [{"member": "e⁻ + AlH2(OH) → AlH2 + OH⁻ (X = H)", "ωB97M-V": 3.88, "PBE0-D3(BJ)": 3.72, "r²SCAN-D4": 3.73, "B2GP-PLYP-D3(BJ)": 3.79, "CCSD(T)": 3.8}, {"member": "e⁻ + AlMe2(OH) → AlMe2 + OH⁻ (X = Me)", "ωB97M-V": 3.97, "PBE0-D3(BJ)": 3.79, "r²SCAN-D4": 3.8, "B2GP-PLYP-D3(BJ)": 3.86, "CCSD(T)": 3.88}, {"member": "e⁻ + AlCl2(OH) → AlCl2 + OH⁻ (X = Cl)", "ωB97M-V": 3.75, "PBE0-D3(BJ)": 3.59, "r²SCAN-D4": 3.61, "B2GP-PLYP-D3(BJ)": 3.65, "CCSD(T)": 3.7}, {"member": "e⁻ + Al(OH)(Me-amd)2 → Al(Me-amd)2 + OH⁻ (X = Me-amd, N,N'-dimethylacetamidinato)", "ωB97M-V": 4.08, "PBE0-D3(BJ)": 3.84, "r²SCAN-D4": 3.82, "B2GP-PLYP-D3(BJ)": 3.93}], "agreement": {"margin": 0.05, "all methods": {"on_each_member's_sign": {"agree": 4, "disagree": 0}, "on_each_pair's_order": {"agree": 5, "disagree": 0, "too_close_to_tell": 1}}, "PBE0-D3(BJ) against ωB97M-V": {"on_each_member's_sign": {"agree": 4, "disagree": 0}, "on_each_pair's_order": {"agree": 5, "disagree": 0, "too_close_to_tell": 1}, "mean_difference": -0.185, "mean_absolute_difference_as_percent_of_the_mean_size": 4.7, "mean_absolute_difference_in_changes_between_members_as_percent_of_their_mean_size": 24.1}, "r²SCAN-D4 against ωB97M-V": {"on_each_member's_sign": {"agree": 4, "disagree": 0}, "on_each_pair's_order": {"agree": 5, "disagree": 0, "too_close_to_tell": 1}, "mean_difference": -0.18, "mean_absolute_difference_as_percent_of_the_mean_size": 4.6, "mean_absolute_difference_in_changes_between_members_as_percent_of_their_mean_size": 35.2}, "B2GP-PLYP-D3(BJ) against ωB97M-V": {"on_each_member's_sign": {"agree": 4, "disagree": 0}, "on_each_pair's_order": {"agree": 6, "disagree": 0}, "mean_difference": -0.113, "mean_absolute_difference_as_percent_of_the_mean_size": 2.9, "mean_absolute_difference_in_changes_between_members_as_percent_of_their_mean_size": 17.6}, "CCSD(T) against ωB97M-V": {"on_each_member's_sign": {"agree": 3, "disagree": 0}, "on_each_pair's_order": {"agree": 3, "disagree": 0}, "mean_difference": -0.0733, "mean_absolute_difference_as_percent_of_the_mean_size": 1.9, "mean_absolute_difference_in_changes_between_members_as_percent_of_their_mean_size": 18.2}}}, {"quantity": "the threshold at 0 K of dissociative ionisation, in eV", "methods_and_checks": ["A threshold is the least energy that an electron has to bring for the parts at rest, with no barrier or resonance calculated, and a negative one means that the step gives out energy. Single points in PySCF, in a triple-zeta basis with diffuse functions (quadruple zeta for CCSD(T)), on ωB97X-D3(BJ) structures, with a shared spin–orbit shift and, unless the value is vertical, zero-point energy. A member may never have been made. Each ion has the lowest form that any start reached. Other isomers weren't searched for, and may lie lower. The check that follows covers only the members that are marked as within it. On 16 measured thresholds of dissociative ionisation (of halomethanes, three hydrides and three carbonyls), ωB97M-V is off by a mean of 0.25 eV (2.1%), which passes the limit of 3% that was set beforehand, as do its trends."], "members": [{"member": "e⁻ + AlH2(OH) → AlH2⁺ + OH + 2 e⁻ (X = H)", "ωB97M-V": 12.55, "PBE0-D3(BJ)": 12.51, "r²SCAN-D4": 12.62, "B2GP-PLYP-D3(BJ)": 12.58, "CCSD(T)": 12.68}, {"member": "e⁻ + AlMe2(OH) → AlMe2⁺ + OH + 2 e⁻ (X = Me)", "ωB97M-V": 11.67, "PBE0-D3(BJ)": 11.57, "r²SCAN-D4": 11.68, "B2GP-PLYP-D3(BJ)": 11.7, "CCSD(T)": 11.83}, {"member": "e⁻ + AlCl2(OH) → AlCl2⁺ + OH + 2 e⁻ (X = Cl)", "ωB97M-V": 13.19, "PBE0-D3(BJ)": 13.11, "r²SCAN-D4": 13.18, "B2GP-PLYP-D3(BJ)": 13.2, "CCSD(T)": 13.3}, {"member": "e⁻ + Al(OH)(Me-amd)2 → Al(Me-amd)2⁺ + OH + 2 e⁻ (X = Me-amd, N,N'-dimethylacetamidinato)", "ωB97M-V": 9.21, "PBE0-D3(BJ)": 9.09, "r²SCAN-D4": 9.19, "B2GP-PLYP-D3(BJ)": 9.19}], "agreement": {"margin": 0.05, "all methods": {"on_each_member's_sign": {"agree": 4, "disagree": 0}, "on_each_pair's_order": {"agree": 6, "disagree": 0}}, "PBE0-D3(BJ) against ωB97M-V": {"on_each_member's_sign": {"agree": 4, "disagree": 0}, "on_each_pair's_order": {"agree": 6, "disagree": 0}, "mean_difference": -0.085, "mean_absolute_difference_as_percent_of_the_mean_size": 0.7, "mean_absolute_difference_in_changes_between_members_as_percent_of_their_mean_size": 2.0}, "r²SCAN-D4 against ωB97M-V": {"on_each_member's_sign": {"agree": 4, "disagree": 0}, "on_each_pair's_order": {"agree": 6, "disagree": 0}, "mean_difference": 0.0125, "mean_absolute_difference_as_percent_of_the_mean_size": 0.2, "mean_absolute_difference_in_changes_between_members_as_percent_of_their_mean_size": 2.3}, "B2GP-PLYP-D3(BJ) against ωB97M-V": {"on_each_member's_sign": {"agree": 4, "disagree": 0}, "on_each_pair's_order": {"agree": 6, "disagree": 0}, "mean_difference": 0.0125, "mean_absolute_difference_as_percent_of_the_mean_size": 0.2, "mean_absolute_difference_in_changes_between_members_as_percent_of_their_mean_size": 1.3}, "CCSD(T) against ωB97M-V": {"on_each_member's_sign": {"agree": 3, "disagree": 0}, "on_each_pair's_order": {"agree": 3, "disagree": 0}, "mean_difference": 0.133, "mean_absolute_difference_as_percent_of_the_mean_size": 1.1, "mean_absolute_difference_in_changes_between_members_as_percent_of_their_mean_size": 3.3}}}, {"quantity": "the threshold at 0 K of dissociative attachment, with the electron on what remains, in eV", "methods_and_checks": ["A threshold is the least energy that an electron has to bring for the parts at rest, with no barrier or resonance calculated, and a negative one means that the step gives out energy. Single points in PySCF, in a triple-zeta basis with diffuse functions (quadruple zeta for CCSD(T)), on ωB97X-D3(BJ) structures, with a shared spin–orbit shift and, unless the value is vertical, zero-point energy. A member may never have been made. Each ion has the lowest form that any start reached. Other isomers weren't searched for, and may lie lower. Thresholds of attachment aren't checked against measurements."], "members": [{"member": "e⁻ + AlH2(OH) → AlH2⁻ + OH (X = H)", "ωB97M-V": 4.48, "PBE0-D3(BJ)": 4.3, "r²SCAN-D4": 4.41, "B2GP-PLYP-D3(BJ)": 4.6, "CCSD(T)": 4.47}, {"member": "e⁻ + AlMe2(OH) → AlMe2⁻ + OH (X = Me)", "ωB97M-V": 4.75, "PBE0-D3(BJ)": 4.59, "r²SCAN-D4": 4.7, "B2GP-PLYP-D3(BJ)": 4.79, "CCSD(T)": 4.68}, {"member": "e⁻ + AlCl2(OH) → AlCl2⁻ + OH (X = Cl)", "ωB97M-V": 3.03, "PBE0-D3(BJ)": 2.95, "r²SCAN-D4": 3.13, "B2GP-PLYP-D3(BJ)": 3.14, "CCSD(T)": 3.13}, {"member": "e⁻ + Al(OH)(Me-amd)2 → Al(Me-amd)2⁻ (rearranged) + OH (X = Me-amd, N,N'-dimethylacetamidinato)", "note": "Al(Me-amd)2⁻ has 1 stretched or broken Al–N bond (4.18 Å). So this value isn't comparable with an intact ion's.", "ωB97M-V": 5.36, "PBE0-D3(BJ)": 5.24, "r²SCAN-D4": 5.28, "B2GP-PLYP-D3(BJ)": 5.42}], "agreement": {"margin": 0.05, "all methods": {"on_each_member's_sign": {"agree": 4, "disagree": 0}, "on_each_pair's_order": {"agree": 6, "disagree": 0}}, "PBE0-D3(BJ) against ωB97M-V": {"on_each_member's_sign": {"agree": 4, "disagree": 0}, "on_each_pair's_order": {"agree": 6, "disagree": 0}, "mean_difference": -0.135, "mean_absolute_difference_as_percent_of_the_mean_size": 3.1, "mean_absolute_difference_in_changes_between_members_as_percent_of_their_mean_size": 4.7}, "r²SCAN-D4 against ωB97M-V": {"on_each_member's_sign": {"agree": 4, "disagree": 0}, "on_each_pair's_order": {"agree": 6, "disagree": 0}, "mean_difference": -0.025, "mean_absolute_difference_as_percent_of_the_mean_size": 1.7, "mean_absolute_difference_in_changes_between_members_as_percent_of_their_mean_size": 7.7}, "B2GP-PLYP-D3(BJ) against ωB97M-V": {"on_each_member's_sign": {"agree": 4, "disagree": 0}, "on_each_pair's_order": {"agree": 6, "disagree": 0}, "mean_difference": 0.0825, "mean_absolute_difference_as_percent_of_the_mean_size": 1.9, "mean_absolute_difference_in_changes_between_members_as_percent_of_their_mean_size": 4.0}, "CCSD(T) against ωB97M-V": {"on_each_member's_sign": {"agree": 3, "disagree": 0}, "on_each_pair's_order": {"agree": 3, "disagree": 0}, "mean_difference": 0.00667, "mean_absolute_difference_as_percent_of_the_mean_size": 1.5, "mean_absolute_difference_in_changes_between_members_as_percent_of_their_mean_size": 9.9}}}]}